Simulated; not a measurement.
{"step": "Al(C2H5)2(EtCp)* → Al(C2H5)(EtCp)* + C2H5*", "abbreviations": {"EtCp": "ethylcyclopentadienyl, C7H9"}, "face": "Ni₂Al₃(10-11)", "about": "Part of a network of reactions for the thermal atomic layer deposition of Ni2Al3 on itself. The slab was cut from the crystal at rev-vdW-DF2's lattice (a = 4.023, c = 4.895 Å), and is 8.5 Å thick, with its lowest 56% of atoms held and Al outermost. In rev-vdW-DF2 it had the lowest surface energy of 27 endings of 9 low-index faces that aren't polar, each in its smallest cell, at chemical potentials midway between those of the film's equilibria with its two neighbouring solids. In rev-vdW-DF2's tests of this slab with Cl, CO and an adatom, a finer k-mesh than the energies' moved an energy of adsorption by up to 0.01 eV (0.9%), a wider cell (where the site was the same) by 0.01 eV (0.9%), and more held layers by 0.04 eV (2.9%), where the percentages are of those energies' mean size.", "method": "Plane-wave PAW DFT in our DFT code. rev-vdW-DF2 made the structures and vibrations, from starts that learned potentials proposed, and r²SCAN+rVV10, optB88-vdW and RPBE are single points on those structures. optB88-vdW is close kin to rev-vdW-DF2, so their agreement shows little, and RPBE has no dispersion, so it binds large fragments too weakly. A star marks what is adsorbed. Each fragment is alone in its cell on a clean face, where a film that grows is crowded and rough. Energies are electronic, with no zero-point energy unless they say so. The slab is Al96Ni48, with its lowest 80 atoms held, in a cell of 1.93 nm² by 27.5 Å, with a dipole correction. Its k-mesh is 2×2 shifted for structures and 3×3 for energies, which are extrapolated from a Gaussian smearing of 0.2 eV. Each energy had a search for lower electronic states. rev-vdW-DF2's also tested for a magnet, and the other methods have spin only where it found one. Wavenumbers are with the slab held still, so by the reduced mass the stretch of a bond to one of its atoms is too low, by up to about half where that atom is much the lighter. Reactants and products are each at their lowest found, and apart, from runs that aren't among those timed here. Free molecules and solids were relaxed in rev-vdW-DF2 too, in cells and meshes of their own, and each method has one cutoff for them and the slab. Atoms count as bonded within 1.22 times the sum of their covalent radii plus 0.1 Å, and hollows of different stacking aren't told apart.", "search": "The learned potential PET-MAD began 18 scans and 40 guesses with the bonds half made, and refined the lowest, which it also tried at 24 other places. Another learned potential climbed from 32 copies of the lowest tops. DFT tried 4 of the lowest paths, and a lower one may exist. Moves between sites and conformers are taken to be faster than the step. One calculator jumped between all these structures, which is the likely cause of any warning on its trajectory's energy.", "known_errors": ["Against 15 barriers of small molecules on Ru, Rh, Ir and NiAl, derived from measurements (three are those of functionals that match molecular beams, one of them RPBE), the mean absolute error was 0.41 eV (46% of the mean size) in rev-vdW-DF2, 0.50 (55%) in r²SCAN+rVV10, 0.35 (39%) in optB88-vdW and 0.16 (18%) in RPBE. On average rev-vdW-DF2 put the 7 from the gas 0.56 eV (77%) too low, the 5 splittings on the surface 0.29 eV (31%) too low and the 3 recombinations 0.28 eV (22%) too high. In rev-vdW-DF2, 29 differences between them of over 0.2 eV (0.87 on average) were 58% off, and 86% had the right sign. So rev-vdW-DF2 missed our pass mark (0.2 eV and 25%, with differences under 50% off and 85% right in sign). RPBE met it. Trends between faces are barely tested. No measured case had a halogen, a precursor or a large ligand, or was on Mo or a silicide.", "In all 26 whole reactions that were checked against tabulated enthalpies (of metal halides, carbonyls and RuO₄), all four methods put the way from the gaseous precursor to the film too far uphill, by a mean 1.6 to 1.9 eV a molecule (47% to 57% of the mean size). Their spread doesn't show this error, and how it's shared among the steps is unknown.", "A random 162 steps were searched again on PET-MAD alone, about three times as hard and from another seed. In rev-vdW-DF2 its top was over 0.1 eV lower (about 14% of a typical barrier) in 24, and that much higher in 11. Only 10 of the lower ones were converged saddles that lead to the products, and those were at most 0.5 eV lower.", "As a test of the program alone, VASP made r²SCAN+rVV10 single points on the same structures for 1099 steps of smaller fragments without spin. Its barriers differed from our DFT code's by a mean 0.004 eV (0.6% of their mean size), and by at most 0.03."], "outcome": "The top is a saddle that was converged on DFT's forces, with a negative curvature along its mode. DFT relaxations from its two sides gave the structures before and after it. Those could stop at 0.05 eV/Å, so either may be a shelf and no true minimum.", "top_above_the_reactants_eV": {"r²SCAN+rVV10": 0.83, "RPBE": 0.86}, "top_above_the_free_molecule_eV": {"r²SCAN+rVV10": -1.41, "optB88-vdW": -1.43, "RPBE": 0.35, "signs": "differ, but only by RPBE's"}, "reaction_energy_eV": {"rev-vdW-DF2": -0.5, "r²SCAN+rVV10": -0.51, "optB88-vdW": -0.5, "RPBE": -0.61, "range": "0.11 eV, 21% of their mean size (0.01 eV without RPBE)", "signs": "agree"}, "rates": {"about": "By transition-state theory, at kT/h over the highest in free energy of the top and the two sides, with no tunnelling, diffusion or count of equivalent paths. Where two fragments meet, a constant is per site, and is to be multiplied by both coverages. The adsorbate's atoms vibrate harmonically on a rigid slab, with imaginary modes and those under 50 cm⁻¹ raised to that, which understates the entropy of what is loosely bound.", "°C": [200, 300, 400], "forward": {"rev-vdW-DF2_zero_point_change_to_the_top_eV": -0.07, "rev-vdW-DF2_prefactor_over_the_top_at_300_°C_per_s": "7.3e+11", "log10_rate_constant_per_s": {"rev-vdW-DF2": [4.5, 5.8, 6.7], "r²SCAN+rVV10": [3.8, 5.2, 6.2], "optB88-vdW": [4.5, 5.8, 6.7], "RPBE": [3.4, 4.9, 6.0], "range": [1.1, 0.9, 0.7], "range_without_RPBE": [0.7, 0.6, 0.5]}}, "backward": {"rev-vdW-DF2_zero_point_change_to_the_top_eV": -0.05, "rev-vdW-DF2_prefactor_over_the_top_at_300_°C_per_s": "9.3e+11", "log10_rate_constant_per_s": {"rev-vdW-DF2": [-0.8, 1.4, 3.0], "r²SCAN+rVV10": [-1.7, 0.7, 2.4], "optB88-vdW": [-0.9, 1.4, 3.0], "RPBE": [-3.1, -0.5, 1.4], "range": [2.3, 1.9, 1.6], "range_without_RPBE": [0.9, 0.7, 0.6]}}, "from_the_gas": {"about": "Of an ideal gas that is trapped at every collision, and then either leaves or takes this step, on 15 sites a nm².", "collisions_per_site_and_s_at_10_Pa": [6000.0, 5500.0, 5100.0], "log10_chance_per_collision": {"rev-vdW-DF2": [0.0, 0.0, 0.0], "r²SCAN+rVV10": [0.0, 0.0, 0.0], "optB88-vdW": [0.0, 0.0, 0.0], "RPBE": [-10.3, -9.7, -9.3], "range": [10.3, 9.7, 9.3], "range_without_RPBE": [0.0, 0.0, 0.0]}}}, "in_rev-vdW-DF2": {"apart": {"Al(C2H5)2(EtCp)*": "Al to 4 Al; C to 1 Al (×3)", "Al(C2H5)(EtCp)*": "Al to 4 Al; C to 1 Al (×3)", "C2H5*": "C to 1 Al"}, "along_the_path": {"before": {"eV_against_the_top_on_the_structures_mesh": -0.48, "parting_Al1–C9_Å": 2.24, "bonded": "Al to 3 Al; C to 1 Al (×4)"}, "top": {"eV_against_the_top_on_the_structures_mesh": 0.0, "parting_Al1–C9_Å": 3.59, "bonded": "Al to 4 Al; C to 2 Al; H to 1 Al; C to 1 Al (×3)"}, "after": {"eV_against_the_top_on_the_structures_mesh": -0.7, "parting_Al1–C9_Å": 4.53, "bonded": "Al to 4 Al; C to 1 Al (×4)"}}, "at_the_top": {"bonds_to_the_slab_Å": {"Al1–Al(s)": [2.67, 2.7, 2.89, 2.95], "C9–Al(s)": [2.18, 2.41], "H10–Al(s)": [2.02], "C24–Al(s)": [2.35], "C26–Al(s)": [2.01], "C28–Al(s)": [2.13]}, "own_bonds_Å": {"Al1–C2": 2.02, "C2–C5": 1.53, "C9–C12": 1.53, "C16–C20": 1.53, "C20–C23": 1.5, "C23–C24": 1.4, "C24–C26": 1.52, "C26–C28": 1.56, "Al1–C30": 2.06, "C23–C30": 1.46, "C28–C30": 1.54}, "bader_charge_e": -2.34, "bader_charges_e": {"Al1": 1.21, "C2": -0.62, "C5": 0.03, "C9": -0.68, "C12": 0.02, "C16": 0.03, "C20": 0.04, "C23": -0.03, "C24": -0.36, "C26": -0.58, "C28": -0.54, "C30": -0.55}, "work_function_eV": {"clean": 3.88, "with_it": 3.64}, "largest_move_of_a_slab_atom_Å": 0.55, "wavenumbers_cm-1": "26i 36 63 67 77 92 100 108 111 120 129 158 164 178 194 205 224 242 245 272 299 334 345 398 439 509 526 551 561 591 605 690 737 753 820 838 862 887 890 897 926 930 940 963 974 975 979 996 1041 1053 1102 1142 1153 1160 1180 1194 1204 1206 1235 1261 1348 1352 1357 1363 1364 1385 1393 1427 1437 1441 1446 1447 1451 1452 2587 2835 2863 2866 2893 2906 2910 2916 2929 2934 2941 2948 2950 2966 2984 2990 2993 3015 3026"}}, "notes": ["Whatever has over nine atoms other than H is in a wider cell than the rest. Each energy is taken against its own cell's clean slab.", "No barrier was sought between the gas and its adsorbed state."], "doubts": ["Some of these results are doubtful; see the notes after them."], "notes_on_the_results": {"doubts": ["Al(C2H5)2(EtCp)* has a ring that lies on the slab, and holds its Al by only one carbon, so it's well on the way to splitting.", "Al(C2H5)(EtCp)* has a ring that lies on the slab, and holds its Al by only one carbon, so it's well on the way to splitting."]}, "run_times": ["a search for a fragment's poses with the learned potential PET-MAD (175 atoms): 2,026 s on 16 vCPUs (Intel Xeon).", "a search for a step's saddles with the learned potential PET-MAD (175 atoms): 3,964 s on 16 vCPUs (AMD EPYC).", "rev-vdW-DF2 search for a saddle and its ends in our DFT code, with the learned potential PET-MAD choosing the steps, 2 runs (175 atoms): 818 to 5,869 s each on 16 vCPUs (AMD EPYC, Intel Xeon).", "rev-vdW-DF2 relaxation of a slab in our DFT code (144 atoms): 128 s on 16 vCPUs (Intel Xeon).", "rev-vdW-DF2 single point on a slab in our DFT code, with a search for lower electronic states, 2 runs (144 atoms): 99 to 707 s each on 16 vCPUs (AMD EPYC, Intel Xeon).", "r²SCAN+rVV10 single point on a slab in our DFT code, with a search for lower electronic states, 2 runs (144 to 175 atoms): 359 to 380 s each on 16 vCPUs (AMD EPYC, Intel Xeon).", "optB88-vdW single point on a slab in our DFT code, with a search for lower electronic states, 2 runs (144 to 175 atoms): 102 to 145 s each on 16 vCPUs (AMD EPYC).", "RPBE single point on a slab in our DFT code, with a search for lower electronic states, 2 runs (144 to 175 atoms): 76 to 281 s each on 16 vCPUs (AMD EPYC, Intel Xeon).", "searches for saddles and their ends with a learned potential, and not DFT (175 atoms): 31 s on one shared H100.", "a run of our DFT code that needed more memory (175 atoms): 808 s on 16 vCPUs (Intel Xeon).", "rev-vdW-DF2 single point on a slab in our DFT code, with a search for lower electronic states (175 atoms): 311 s on 32 vCPUs (AMD EPYC).", "rev-vdW-DF2 force constants of an adsorbate by finite differences in our DFT code, 6 runs (175 atoms): 1,184 to 3,387 s each on 16 vCPUs (AMD EPYC, Intel Xeon)."]}